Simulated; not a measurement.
{"reaction": "GaCl2(NHiPr) → GaCl2(NH2) + propene", "what": "Loss of an alkene from NHiPr in dichloro(isopropylamido)gallium, in the gas", "ligands": {"NHiPr": "isopropylamido", "NH2": "amido"}, "about": "Each species is calculated as one uncharged molecule in vacuum, in its lowest form found, whatever its form in a real solid, liquid or vapour. Molecules are chosen to fill series, and some have never been made.", "series": ["Loss of an alkene from NHiPr in MCl2(NHiPr), in the gas", "Loss of an alkene from X in GaCl2X, in the gas"], "method": {"program": "The DFT code, in Gaussian basis sets, with all electrons and scalar relativity (X2C).", "structures": "Shapes, conformers and spins were searched with the learned potential OrbMol-v2. The lowest few of each spin were then relaxed in PBE0-D3(BJ), which also gave the harmonic vibrations. That used x2c-TZVPPall on C and H, and the energies' basis on other atoms.", "energies": "Single points on those structures, each with a search for lower electronic states, in x2c-TZVPPall (quadruple zeta from K on) with added diffuse functions, and with no counterpoise correction. Open shells are unrestricted, and so is a singlet where that lowers it. Each species has the spin that is lowest in ωB97M-V, which is the main method. ωB97M(2) is a double hybrid.", "CCSD(T)": "On restricted Hartree–Fock orbitals, in x2c-TZVPPall, plus MP2's change on going to x2c-QZVPPall with added diffuse functions. Hf to Hg instead have cc-pwCVTZ-PP and cc-pwCVQZ-PP, with core potentials. The valence is correlated, with any shells just under it, and the rest is frozen. It isn't extrapolated to a complete basis.", "thermal_terms": "An ideal gas at 1 bar, of rigid rotors with PBE0-D3(BJ)'s unscaled harmonic vibrations. The entropy of modes under about 100 cm⁻¹ is damped by Grimme's formula. Only one conformer counts, so entropies and free energies of floppy molecules are rough. All the methods share these terms, and the spin–orbit shift.", "charges_and_bond_orders": "Intrinsic charges and spin populations come from the DFT code's own form of intrinsic atomic orbitals, and bond orders are Wiberg–Mayer indices in similar orbitals.", "spin_orbit_coupling": "Only degenerate radicals' first-order lowering is counted, from their PBE0 orbitals, or for a free atom from the DFT code's built-in PBE atom."}, "check_against_measurements": "This kind of step is unchecked, as the check had no such case. On 16 measured enthalpies of reductive elimination (of H2, CH4, SiH4 or a halogen, mostly from groups 13 and 14), ωB97M-V is off by a mean of 11 kJ/mol (3.7%), and passes the marks that were set beforehand.", "check_of_the_search": "Of 139 random reactions that were searched again, with 2.5 times the effort and other random starts, 0 of 263 species and 2 of 32 saddles came out over 4 kJ/mol lower. The largest fall in a barrier was 41 kJ/mol (13%). The reaction enthalpies moved by a mean of 0.1 kJ/mol (0.04%). That leaves out 1 whose repeat hadn't ended.", "doubts": ["Some of these results are doubtful; see the notes after them."], "products_less_reactants": {"enthalpy_at_298_K_kJ_per_mol": {"ωB97M-V": 67.4, "PBE0-D3(BJ)": 78.6, "r²SCAN-D4": 70.5, "ωB97M(2)": 71.6, "CCSD(T)": 67.9}, "agreement": "The 5 values agree on its sign. They span 11 kJ/mol, or 17% of ωB97M-V's.", "its_parts_kJ_per_mol": {"ωB97M-V electronic energy": 78.9, "spin–orbit shift": 0.0, "PBE0-D3(BJ) zero-point energy": -14.3, "heating to 298 K": 2.7}, "PBE0-D3(BJ)_entropy_at_298_K_J_per_mol_K": 179, "ωB97M-V_Gibbs_energy_at_1_bar_kJ_per_mol": {"298 K": 14, "500 K": -25, "700 K": -64}, "D3(BJ)_dispersion's_part_of_PBE0's_value_kJ_per_mol": 11.6}, "barrier": {"path": "One step, in the reactant's spin, in which a hydrogen moves from the alkyl group's second carbon to the ligand's donor atom, whose bond to that group breaks. No other mechanism was searched, and one may be faster.", "search": "It's the lowest found in 24 tries with the learned potential OrbMol-v2, refined in PBE0-D3(BJ). Only the potential's own saddle, which lies close by, was followed downhill to both sides.", "check_against_measurements": "This kind of step is unchecked, as the check had no such case. A check on 9 measured activation energies (of β-hydride elimination from alkyls of B, Al and Ga, and of the decay of SiH4, Si2H6 and GeH4) missed its marks, as only 5 gave a saddle in PBE0. With ωB97M-V added for such saddles, 9 of the same cases give one, and ωB97M-V is off by a mean of 10 kJ/mol (6.3%), and most on Si2H6, whose saddle lies under its products. Its changes between like molecules are 83% off, and too few are clear for a verdict.", "from_the_separate_reactants_to_the_saddle_without_tunnelling": {"enthalpy_at_298_K_kJ_per_mol": {"ωB97M-V": 328.8, "PBE0-D3(BJ)": 292.1, "r²SCAN-D4": 273.6, "ωB97M(2)": 324.1, "CCSD(T)": 309.5}, "agreement": "The 5 values agree on its sign. They span 55 kJ/mol, or 17% of ωB97M-V's.", "its_parts_kJ_per_mol": {"ωB97M-V electronic energy": 346.0, "spin–orbit shift": 0.0, "PBE0-D3(BJ) zero-point energy": -17.2, "heating to 298 K": 0.0}, "PBE0-D3(BJ)_entropy_at_298_K_J_per_mol_K": 6, "ωB97M-V_Gibbs_energy_at_1_bar_kJ_per_mol": {"298 K": 327, "500 K": 326, "700 K": 325}, "D3(BJ)_dispersion's_part_of_PBE0's_value_kJ_per_mol": -1.3}, "saddle_in_PBE0-D3(BJ)": {"imaginary_wavenumber_cm⁻¹": 1671, "breaking": [{"bond": "C–H", "length_Å": 1.656, "order": 0.29}, {"bond": "N–C", "length_Å": 1.541, "order": 0.88}], "forming": [{"bond": "N–H", "length_Å": 1.16, "order": 0.57}], "moving_hydrogen's_intrinsic_charge_e": 0.28, "centre's_intrinsic_charge_e": 0.71, "atoms_Å": "Ga 0.000 0.000 0.000; Cl -0.180 -1.844 1.080; Cl -1.790 0.932 -0.726; C 3.803 0.729 0.544; C 2.589 0.694 1.443; C 2.556 1.668 2.569; N 1.332 1.215 0.720; H 3.671 0.126 -0.355; H 4.027 1.757 0.244; H 4.669 0.347 1.084; H 2.360 -0.331 1.744; H 3.309 2.449 2.585; H 1.208 1.913 1.638; H 2.218 1.317 3.537; H 1.633 1.857 -0.015"}}, "rates": {"method": "Transition-state theory for this one path, with no tunnelling or recrossing. It's capped where the step or its reverse would outrun the collisions of hard spheres 5 Å across. It's the forward rate alone, in the high-pressure limit, so a small molecule at a reactor's pressure can be far slower, and a surface far faster. The rates aren't checked against measurements, and an error of 10 kJ/mol changes one 8-fold at 300 °C. The methods share their entropies, whose error can be tenfold too, and isn't in the spread.", "200 °C": {"log10_of_the_rate_per_s": {"ωB97M-V": -23.0, "PBE0-D3(BJ)": -19.0, "r²SCAN-D4": -16.9, "ωB97M(2)": -22.5, "CCSD(T)": -20.9}, "spread_across_methods_in_powers_of_ten": 6.1, "in_ωB97M-V": {"set_by": "the saddle", "ΔH_kJ_per_mol": 329, "log10_of_the_prefactor_of_exp(−ΔH/RT)_per_s": 13.3}}, "300 °C": {"log10_of_the_rate_per_s": {"ωB97M-V": -16.6, "PBE0-D3(BJ)": -13.3, "r²SCAN-D4": -11.6, "ωB97M(2)": -16.2, "CCSD(T)": -14.9}, "spread_across_methods_in_powers_of_ten": 5.0, "in_ωB97M-V": {"set_by": "the saddle", "ΔH_kJ_per_mol": 329, "log10_of_the_prefactor_of_exp(−ΔH/RT)_per_s": 13.4}}, "400 °C": {"log10_of_the_rate_per_s": {"ωB97M-V": -12.1, "PBE0-D3(BJ)": -9.3, "r²SCAN-D4": -7.8, "ωB97M(2)": -11.8, "CCSD(T)": -10.6}, "spread_across_methods_in_powers_of_ten": 4.3, "in_ωB97M-V": {"set_by": "the saddle", "ΔH_kJ_per_mol": 329, "log10_of_the_prefactor_of_exp(−ΔH/RT)_per_s": 13.4}}}, "species": [{"species": "GaCl2(NHiPr)", "name": "dichloro(isopropylamido)gallium", "formula": "C3H8Cl2GaN", "spin": "singlet", "starts_relaxed": {"by the learned potential": 32, "by DFT, until clearly higher": 3}, "in_PBE0-D3(BJ)": {"bonds_to_the_centre": [{"ligand": "Cl", "count": 2, "distances_Å": {"Ga–Cl": 2.119}, "bond_order": 0.96, "relaxed_force_constant_N_per_m": 251, "ligand's_intrinsic_charge_e": -0.32}, {"ligand": "NHiPr", "count": 1, "distances_Å": {"Ga–N": 1.78}, "bond_order": 1.03, "relaxed_force_constant_N_per_m": 420, "ligand's_intrinsic_charge_e": -0.25}], "angles_degrees": {"Cl–Ga–Cl": [119], "Cl–Ga–N": [120, 121]}, "centre's_charge_e": {"intrinsic": 0.88, "Bader": 1.63}, "dipole_moment_D": 2.9, "highest_filled_level_eV": -7.35, "orbital_gap_eV": 6.17, "zero_point_energy_kJ_per_mol": 297.1, "entropy_at_298_K_J_per_mol_K": 425, "strongest_harmonic_infrared_bands_[cm⁻¹,km/mol]": [[451, 129], [1154, 54], [1196, 93], [1433, 49], [3135, 47]], "atoms_Å": "Ga 0.000 0.000 0.000; Cl -0.047 -1.857 1.020; Cl -1.629 0.520 -1.248; C 3.843 0.943 0.226; C 2.559 0.873 1.039; C 2.581 1.859 2.198; N 1.399 1.085 0.188; H 3.831 0.210 -0.581; H 3.959 1.936 -0.218; H 4.715 0.756 0.855; H 2.468 -0.137 1.451; H 3.439 1.679 2.850; H 2.651 2.885 1.826; H 1.671 1.776 2.794; H 1.386 1.976 -0.284"}}, {"species": "GaCl2(NH2)", "name": "amidodichlorogallium", "formula": "H2Cl2GaN", "spin": "singlet", "starts_relaxed": {"by the learned potential": 24, "by DFT, until clearly higher": 3}, "in_PBE0-D3(BJ)": {"bonds_to_the_centre": [{"ligand": "Cl", "count": 2, "distances_Å": {"Ga–Cl": 2.115}, "bond_order": 0.97, "relaxed_force_constant_N_per_m": 256, "ligand's_intrinsic_charge_e": -0.31}, {"ligand": "NH2", "count": 1, "distances_Å": {"Ga–N": 1.783}, "bond_order": 1.02, "relaxed_force_constant_N_per_m": 329, "ligand's_intrinsic_charge_e": -0.29}], "angles_degrees": {"Cl–Ga–Cl": [119], "Cl–Ga–N": [121]}, "centre's_charge_e": {"intrinsic": 0.92, "Bader": 1.65}, "dipole_moment_D": 2.56, "highest_filled_level_eV": -8.18, "orbital_gap_eV": 6.85, "zero_point_energy_kJ_per_mol": 73.5, "entropy_at_298_K_J_per_mol_K": 339, "strongest_harmonic_infrared_bands_[cm⁻¹,km/mol]": [[139, 64], [209, 88], [450, 88], [746, 70], [779, 55]], "atoms_Å": "Ga 0.000 0.000 0.000; Cl 0.294 -1.848 -0.985; Cl 1.507 1.477 -0.138; N -1.521 0.334 0.868; H -1.628 1.140 1.458; H -2.186 -0.393 1.068"}}, {"species": "propene", "name": "propene", "formula": "C3H6", "smiles": "C=CC", "spin": "singlet"}], "notes_on_the_results": {"doubts": ["The DFT code warned of the saddle in ωB97M-V (changed spin), so that method's value is less sure.", "The DFT code warned of the saddle in ωB97M(2) (changed spin), so that method's value is less sure.", "The DFT code warned of the saddle in r²SCAN-D4 (changed spin), so that method's value is less sure."]}, "run_times": ["search over shapes, conformers and spins, with the learned potential OrbMol-v2, 3 runs (6 to 15 atoms): 18 to 135 s each on 4 vCPUs (AMD EPYC, Intel Xeon).", "PBE0-D3(BJ) relaxations and vibrations, in the DFT code (15 atoms): 255 s on 8 vCPUs (AMD EPYC).", "single points in four functionals, with PBE0's charges and bond orders, in the DFT code, 2 runs (15 atoms): 108 to 152 s each on 8 vCPUs (AMD EPYC, Intel Xeon).", "PBE0-D3(BJ) relaxations and vibrations, in the DFT code, 2 runs (6 to 9 atoms): 12 to 181 s each on 4 vCPUs (AMD EPYC).", "single points in four functionals, with PBE0's charges and bond orders, in the DFT code, 2 runs (6 to 9 atoms): 27 to 52 s each on 4 vCPUs (AMD EPYC).", "CCSD(T) in a triple-zeta basis, and MP2 in a quadruple-zeta one, in the DFT code, 2 runs (15 atoms): 223 to 287 s each on 16 vCPUs (AMD EPYC).", "CCSD(T) in a triple-zeta basis, and MP2 in a quadruple-zeta one, in the DFT code, 2 runs (6 to 9 atoms): 7 to 21 s each on 8 vCPUs (AMD EPYC, Intel Xeon).", "search for the saddle point, with the learned potential OrbMol-v2 (15 atoms): 223 s on 4 vCPUs (AMD EPYC).", "PBE0-D3(BJ) saddle search and vibrations, in the DFT code (15 atoms): 520 s on 8 vCPUs (AMD EPYC)."]}